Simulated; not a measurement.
{"fragment": "SiH4", "formula": "SiH4", "covered_by": "Cl*, 11 in the cell, or 9.9 a nm²", "face": "CoSi₂(111)", "about": "Part of a network of reactions for the thermal atomic layer deposition of CoSi2 on itself. The slab was cut from the crystal at rev-vdW-DF2's lattice (a = 5.349 Å), and is 10.7 Å thick, with its lowest 50% of atoms held and Si outermost. In rev-vdW-DF2 it had the lowest surface energy of 18 endings of 9 low-index faces that aren't polar, each in its smallest cell, at chemical potentials midway between those of the film's equilibria with its two neighbouring solids. In rev-vdW-DF2's tests of this slab with Cl, CO and an adatom, a finer k-mesh than the energies' moved an energy of adsorption by up to 0.02 eV (1.6%), a wider cell (where the site was the same) by 0.01 eV (1.2%), and more held layers by 0.09 eV (7.5%), where the percentages are of those energies' mean size.", "method": "Plane-wave PAW DFT in our DFT code. rev-vdW-DF2 made the structures and vibrations, from starts that learned potentials proposed, and r²SCAN+rVV10, optB88-vdW and RPBE are single points on those structures. optB88-vdW is close kin to rev-vdW-DF2, so their agreement shows little. RPBE has no dispersion, so it binds large fragments too weakly, to the slab and to each other. A star marks what is adsorbed. Energies are electronic, with no zero-point energy unless they say so. PET-MAD ran with D3 dispersion. The slab is Co36Si72, with its lowest 54 atoms held, in a cell of 1.12 nm² by 30 Å, with a dipole correction. Its k-mesh is 2×2 shifted for structures and 3×3 shifted for energies, which are extrapolated from a Gaussian smearing of 0.2 eV. Each energy had a search for lower electronic states. rev-vdW-DF2's also tested for a magnet, and the other methods have spin only where it found one. In a bond or a structure the slab's atoms are marked (s) and the layer's (l), and z is from the slab's highest atom under the layer alone. Atoms count as bonded within 1.22 times the sum of their covalent radii plus 0.1 Å, and hollows of different stacking aren't told apart. Wavenumbers are with the slab held still, so by the reduced mass the stretch of a bond to one of its atoms is too low, by up to about half where that atom is much the lighter. The layer is held still too, so the stretch of a heavy atom's bond to one of its light atoms can be several times too low. The layer's copies are spectators, and whatever the equation names is added to them. Every structure has that same count, which stay whole on the slab but are arranged anew, and its energy is taken against the layer alone, as its own search arranged it, which needn't be the lowest way. What is added can squeeze the spectators into the rest of a small cell, which can cost more than on a wide face at this coverage. Only a metal atom that is added, bare or in a complex, may bond to spectators, and not if one of its ligands is their like. Any other bond to one counts as another species, and so as another step. Whether such a layer would form, or last at a process's temperature, isn't tested here.", "the_layer_alone_in_rev-vdW-DF2": {"copies_by_their_bonds": {"Cl to 1 Si": 9, "Cl to 1 Co and 1 Si": 2}, "it_rebuilds_the_face": "It moves atoms of the slab by up to about 1.5 Å."}, "known_errors": ["Against 9 binding energies of H, O and small molecules on Ru, Rh and Ir, derived from measurements, the mean absolute error was 0.33 eV (29% of the mean size) in rev-vdW-DF2, 0.49 (43%) in r²SCAN+rVV10, 0.33 (29%) in optB88-vdW and 0.29 (25%) in RPBE. In rev-vdW-DF2, all of them were too strong. RPBE's error is mostly that of NH₃ and two alkanes, which it binds too weakly or not at all. In rev-vdW-DF2, 7 differences between them of over 0.2 eV (0.61 on average) were 25% off, and 100% had the right sign. So rev-vdW-DF2 missed our pass mark (0.2 eV and 25%, with differences under 50% off and 85% right in sign). Trends between faces are barely tested. No measured case had a halogen, a precursor or a large ligand, or was on Mo or a compound.", "That check is of clean faces. Among spectators only two values were checked, water's binding among O on Ru and CO's barrier to burning among O on Rh (with 0.44 of a layer, against the measured 0.5), and the mean absolute error was 0.18 eV (20% of the mean size) in rev-vdW-DF2, 0.33 (37%) in r²SCAN+rVV10, 0.18 (21%) in optB88-vdW and 0.27 (30%) in RPBE. These are too few for a pass.", "A lower arrangement may exist. A fragment that is no step's reactant has seldom had such a start.", "Of 161 random states and tops on covered faces, a search twice as long from another seed found one lower by over 0.1 eV for 29 (18%), by 1.12 eV at most, and only a higher one for 25. It found one for 1 of the 2 that had none.", "In 14 random cases with no spin in the narrower cells, VASP's r²SCAN+rVV10 gave the saddles' heights over their two ends within 0.008 eV of this program's on average (1.0% of their mean size), and 0.04 eV at worst."], "search": "The learned potential PET-MAD relaxed 112 starts, and then 64 changes to the lowest. The starts brought the free molecule down onto the layer or into a hole in it, or took its poses from the clean face, so a lower form may lie behind a barrier. Some were set aside, as a spectator rose out of contact with the slab (1 start). Another learned potential relaxed the lowest again. DFT relaxed 5 of the proposed structures.", "reaction": "SiH4(g) → SiH4*", "its_energy_eV": {"covered": {"rev-vdW-DF2": -0.18, "r²SCAN+rVV10": -0.18, "optB88-vdW": -0.25, "RPBE": 0.09, "range": "0.34 eV, 194% of their mean size (0.07 eV without RPBE)", "signs": "differ, but only by RPBE's"}, "clean": {"rev-vdW-DF2": -0.21, "r²SCAN+rVV10": -0.21, "optB88-vdW": -0.26, "RPBE": 0.09}}, "rise_from_the_clean_face_eV": {"rev-vdW-DF2": 0.03, "r²SCAN+rVV10": 0.02, "optB88-vdW": 0.01, "RPBE": 0.0, "range": "0.03 eV, of values near zero (0.02 eV without RPBE)", "signs": "too near zero to tell"}, "in_rev-vdW-DF2": {"bonded": "it lies clear of the slab", "bonded_on_the_clean_face": "no bond to the slab", "bonds_to_the_slab_Å": "none, and the nearest contact is 4.61 Å", "own_bonds_Å": {"Si1–H2": 1.49, "Si1–H3": 1.49, "Si1–H4": 1.49, "Si1–H5": 1.49}, "bader_charge_e": 0.01, "bader_charges_e": {"Si1": 2.62, "H2": -0.66, "H3": -0.65, "H4": -0.65, "H5": -0.65}, "work_function_eV": {"the_layer_alone": 5.8, "with_it": 5.8}, "wavenumbers_cm-1": "27 34 58 93 103 107 879 883 886 945 948 2165 2176 2177 2181", "to_the_nearest_spectators_Å": ["H4–Cl(l) 3.72", "H5–Cl(l) 3.75", "Si1–Cl(l) 3.88"], "structure_Å": "Si1 0.00 0.00 4.53; H2 -0.03 0.19 6.01; H3 0.02 -1.46 4.22; H4 1.22 0.64 3.97; H5 -1.21 0.62 3.93; Cl(l) 3.77 1.72 1.48; Cl(l) -3.72 1.98 1.49; Cl(l) -0.12 0.66 0.71"}, "notes_on_the_results": {"doubts": ["SiH4*, with the layer, moves an atom of the slab by about 1.47 Å, so it doesn't simply lie on the face as that was cut."]}, "run_times": ["a search for a fragment's layers with the learned potential PET-MAD (126 atoms): 2,509 s on 16 vCPUs (AMD EPYC).", "anneals by molecular dynamics, and relaxations with a learned potential, and not DFT (119 atoms): 93 s on one shared H100.", "relaxations with a learned potential, and not DFT, 2 runs (119 to 124 atoms): 1 to 2 s each on one shared H100.", "rev-vdW-DF2 relaxation of a slab in our DFT code, 9 runs (119 to 124 atoms): 112 to 417 s each on 16 vCPUs (AMD EPYC, Intel Xeon).", "rev-vdW-DF2 single point on a slab in our DFT code, with a search for lower electronic states, 4 runs (119 to 124 atoms): 31 to 1,109 s each on 16 vCPUs (AMD EPYC, Intel Xeon).", "a search for a fragment's poses with the learned potential PET-MAD (113 atoms): 238 s on 16 vCPUs (AMD EPYC).", "a search for a fragment's poses among spectators with the learned potential PET-MAD (124 atoms): 1,003 s on 16 vCPUs (Intel Xeon).", "r²SCAN+rVV10 single point on a slab in our DFT code, with a search for lower electronic states, 2 runs (119 to 124 atoms): 297 to 434 s each on 16 vCPUs (Intel Xeon).", "optB88-vdW single point on a slab in our DFT code, with a search for lower electronic states, 2 runs (119 to 124 atoms): 61 to 130 s each on 16 vCPUs (AMD EPYC).", "RPBE single point on a slab in our DFT code, with a search for lower electronic states, 2 runs (119 to 124 atoms): 49 to 162 s each on 16 vCPUs (AMD EPYC, Intel Xeon).", "rev-vdW-DF2 force constants of an adsorbate by finite differences in our DFT code (124 atoms): 937 s on 16 vCPUs (Intel Xeon)."]}